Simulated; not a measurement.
{"formula": "Mg2Al3TiS8", "space_group": "R-3m", "property": "Bader charges", "method": {"name": "r²SCAN, with Bader's analysis of the density", "program": "our DFT code", "known_error": "In our tests on over 100 crystals, our DFT code's and VASP's mean charges of an element differed by 0.01 e in the median, and by about 0.3 e at most, in perchlorates, where our DFT code's match a calculation with all the electrons."}, "notes": ["Sites are numbered by element in the order of the structure's list, and are given only where an element's atoms differ by 0.05 e or more.", "A Bader charge is not an oxidation state: in a salt it's usually smaller, and in an alloy it also counts how the atoms share the space.", "Our own script averages the atoms' charges, and gives any maximum of the density on a bond between two like atoms of a non-metal or metalloid to those atoms.", "The remaining notes are on the crystal's structure and ground state.", "r²SCAN can choose the wrong magnetic order, or give one to a crystal that really has none."], "caution": "The crystal's structure or ground state is in some doubt; see the notes after the results.", "structure": {"cell": {"a": 7.232, "c": 17.81}, "sites": [["Mg", "6c", 0, 0, 0.3745], ["Al", "9d", 0.5, 0, 0.5], ["Ti", "3a", 0, 0, 0], ["S", "6c", 0, 0, 0.2376], ["S", "18h", 0.1532, 0.8468, 0.0894]], "relaxed_in": "r²SCAN", "starting_structure": "a calculated one from the Materials Project"}, "values": {"mean_charges_e": {"Mg": 1.68, "Al": 2.37, "Ti": 1.75, "S": -1.53}, "charges_of_unlike_sites_e": {"S1": -1.59, "S2": -1.5}, "mean_basin_volumes_Å3": {"Mg": 6.3, "Al": 4.8, "Ti": 9.8, "S": 29.0}}, "ground_state": {"method": "r²SCAN", "program": "our DFT code", "energy_above_hull_meV_per_atom": 48, "magnetic_order": "antiferromagnetic"}, "notes_on_the_results": {"notes": ["The remaining notes are on the crystal's structure and ground state.", "In its magnetic order, a distortion strains the crystal by up to 0.5% and shifts atoms by up to 0.03 Å, which is averaged out in the structure that is given.", "Without a U, the gap in r²SCAN of a compound with moments on an open d shell can be several times too narrow."]}, "run_times": {"this_property": ["Our DFT code, r²SCAN single point with Bader charges (28 atoms, 108 k-points, spin-polarised): 71 s on 16 vCPUs (AMD EPYC)."]}}